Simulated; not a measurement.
{"material": "amorphous Sm₀.₆Ta₀.₄O₁.₉ on InP", "family": "amorphous insulators on silicon, germanium and other cubic channels", "design": {"channel": "InP", "host": "Sm", "guest": "Ta", "share": 0.4, "nitrogen": 0}, "what": "one periodic stack of amorphous Sm₀.₆Ta₀.₄O₁.₉ and InP(001), with two interfaces", "formula": "In48Sm28Ta18O99P40", "method": "A stack is periodic, with two abrupt interfaces on InP(001), and has no native oxide, interlayer, hydrogen or fixed charge. Both of the channel's faces end in In. The insulator has just enough extra anions to take the electrons of the faces' cut bonds. The insulator was melted and quenched between the faces by the learned potential PET-MAD, with every mass set to 25 u, under restraints that keep the channel whole, its back bonds free of anions, the anions apart and the film unpolarised. Then r²SCAN relaxed it for up to about eight steps at one k-point, with the channel's inner planes held, and lined up the two sides by the potentials at their atoms. The insulator's edges are medians over 6 cells of the glass alone, which PET-MAD quenched and r²SCAN relaxed. They are from PBE0 with 1/ε∞ of exact exchange, in one snapshot of PET-MAD's zero-point and 300 K vibrations. The channel's edges are HSE06's at r²SCAN's lattice, with the valence edge raised as spin–orbit coupling raises r²SCAN's. The code is our DFT code, but for the channel's lattice and spin–orbit shift and the glass's ε∞, which are VASP's.", "check_against_measurements": {"summary": "This method failed its check, against internal photoemission from one group on 12 channels and photoemission from seven groups on silicon. Between channels, a change in the insulator's conduction edge over the channel's valence edge was 0.68 eV off (root mean square), where 0.5 was allowed and predicting no change gives 0.70. A change of insulator was 0.69 eV off for electrons, against 0.64, and 0.87 for holes, against 0.92. Without silica, both were about twice as far off as predicting no change. Against internal photoemission, the conduction edges of insulators other than silica lay 0.5 eV too low on silicon, on average, and 0.5 eV too high on germanium. Barriers for holes were 0.7 eV too high on average, and Al₂O₃'s and HfO₂'s on silicon 0.9 to 2.3 eV too high. Nine of the alloy channels weren't compared, SiGe among them. The channel's gap, which the barrier for electrons subtracts, is unchecked, as are the density, the permittivity and the bonds.", "properties": {}}, "known_limit": "Where our DFT code holds a lanthanide's 4f shell in the core, it uses pslibrary's PAW files with an added f projector. That projector was set by agreement with VASP, so a repeat in VASP isn't wholly independent.", "caveats": ["The potential feels no long-range field, and it sets where the ions near the interface end up, and so the interface's dipole. Melting eight pairs again in r²SCAN moved their mean barriers by up to 0.7 eV, and the standard errors leave that out.", "A stack has a gap if r²SCAN gives it over 0.3 eV at its one k-point. The others are averaged in, and the mean is unsound if they are the majority.", "The learned potential treated Sm as Y. DFT has Sm with its 4f shell in the core, so the edges leave out any 4f levels.", "By our own rule, a cell is partly crystallised if its cations' strongest Bragg peak is over half a perfect crystal's. Glassy ones have 0.15 to 0.4 of it, and some lie between.", "The hybrid's gaps of these glasses can miss those of real films by about 2 eV either way. Silica's is 9.9 eV against a measured 8.9 (Afanas'ev and Stesmans, 2000)."], "this_stack": {"electron_barrier_ev": 2.689, "hole_barrier_ev": 1.811, "r2scan_gap_at_one_k_point_ev": 1.81}, "mean_of_all_stacks": {"electron_barrier_ev": 2.298, "hole_barrier_ev": 2.203, "percent_with_a_gap": 100.0}, "partly_crystallised": false, "strongest_bragg_peak_of_the_cations": 0.215, "mean_atom_of_the_channel_faces": {"bonds_to_insulator_anions": 2.125, "bonds_to_insulator_cations": 0.125, "bonds_along_the_face": 0.0, "share_with_under_four_bonds": 0.0}, "largest_force_left_ev_angstrom": 0.283, "quench_ps": 13.8, "structure_from_learned_potential": {"lattice_angstrom": [[11.81, 0.0, 0.0], [0.0, 11.81, 0.0], [0.0, 0.0, 31.633]], "sites_fractional": [["In", 0.0144, 0.042, 0.4607], ["In", 0.2483, 0.245, 0.4663], ["In", 0.0235, 0.49, 0.4653], ["In", 0.23, 0.7251, 0.4673], ["In", 0.5198, 0.9994, 0.4843], ["In", 0.7898, 0.3168, 0.4748], ["In", 0.5428, 0.5294, 0.4714], ["In", 0.74, 0.7372, 0.4597], ["P", 0.137, 0.3706, 0.4152], ["P", 0.3932, 0.1251, 0.4273], ["P", 0.1303, 0.8812, 0.4239], ["P", 0.3816, 0.6211, 0.4224], ["P", 0.6395, 0.3868, 0.4226], ["P", 0.8661, 0.1486, 0.4221], ["P", 0.6189, 0.8825, 0.4215], ["P", 0.8878, 0.6173, 0.4207], ["In", 0.0004, 0.2527, 0.3719], ["In", 0.2622, 0.0068, 0.3766], ["In", 0.003, 0.7541, 0.375], ["In", 0.2578, 0.5041, 0.3722], ["In", 0.5057, 0.2531, 0.3768], ["In", 0.7499, 0.0028, 0.3755], ["In", 0.499, 0.7538, 0.3744], ["In", 0.7575, 0.5047, 0.3723], ["P", 0.125, 0.125, 0.3267], ["P", 0.375, 0.375, 0.3267], ["P", 0.125, 0.625, 0.3267], ["P", 0.375, 0.875, 0.3267], ["P", 0.625, 0.125, 0.3267], ["P", 0.875, 0.375, 0.3267], ["P", 0.625, 0.625, 0.3267], ["P", 0.875, 0.875, 0.3267], ["In", 0.0, 0.0, 0.28], ["In", 0.25, 0.25, 0.28], ["In", 0.0, 0.5, 0.28], ["In", 0.25, 0.75, 0.28], ["In", 0.5, 0.0, 0.28], ["In", 0.75, 0.25, 0.28], ["In", 0.5, 0.5, 0.28], ["In", 0.75, 0.75, 0.28], ["P", 0.125, 0.375, 0.2333], ["P", 0.375, 0.125, 0.2333], ["P", 0.125, 0.875, 0.2333], ["P", 0.375, 0.625, 0.2333], ["P", 0.625, 0.375, 0.2333], ["P", 0.875, 0.125, 0.2333], ["P", 0.625, 0.875, 0.2333], ["P", 0.875, 0.625, 0.2333], ["In", 0.0, 0.25, 0.1867], ["In", 0.25, 0.0, 0.1867], ["In", 0.0, 0.75, 0.1867], ["In", 0.25, 0.5, 0.1867], ["In", 0.5, 0.25, 0.1867], ["In", 0.75, 0.0, 0.1867], ["In", 0.5, 0.75, 0.1867], ["In", 0.75, 0.5, 0.1867], ["P", 0.125, 0.125, 0.14], ["P", 0.375, 0.375, 0.14], ["P", 0.125, 0.625, 0.14], ["P", 0.375, 0.875, 0.14], ["P", 0.625, 0.125, 0.14], ["P", 0.875, 0.375, 0.14], ["P", 0.625, 0.625, 0.14], ["P", 0.875, 0.875, 0.14], ["In", 0.9982, 0.0058, 0.0918], ["In", 0.2498, 0.2483, 0.0915], ["In", 0.9941, 0.5045, 0.0937], ["In", 0.2502, 0.7498, 0.0936], ["In", 0.4984, 0.0025, 0.0935], ["In", 0.7544, 0.2454, 0.0933], ["In", 0.4982, 0.5035, 0.0942], ["In", 0.7514, 0.7474, 0.0929], ["P", 0.1112, 0.3717, 0.0476], ["P", 0.3802, 0.1247, 0.0414], ["P", 0.1228, 0.8742, 0.0479], ["P", 0.3787, 0.628, 0.0464], ["P", 0.623, 0.3732, 0.0514], ["P", 0.8805, 0.1344, 0.0413], ["P", 0.6188, 0.8705, 0.0474], ["P", 0.8779, 0.6311, 0.043], ["In", 0.9812, 0.2898, 0.989], ["In", 0.2643, 0.975, 0.0019], ["In", 0.0149, 0.7486, 0.9948], ["In", 0.2265, 0.515, 0.0084], ["In", 0.518, 0.2499, 0.9986], ["In", 0.7569, 0.9868, 0.0053], ["In", 0.48, 0.7737, 0.9969], ["In", 0.754, 0.4869, 0.0053], ["O", 0.2734, 0.8354, 0.6978], ["O", 0.1999, 0.1477, 0.8647], ["O", 0.6957, 0.2528, 0.7962], ["Sm", 0.3323, 0.0698, 0.8139], ["Sm", 0.5381, 0.2916, 0.5571], ["O", 0.1283, 0.5998, 0.5011], ["O", 0.9419, 0.5196, 0.5992], ["O", 0.6902, 0.5992, 0.616], ["O", 0.5213, 0.7703, 0.695], ["Ta", 0.7782, 0.0258, 0.716], ["O", 0.6024, 0.3862, 0.6147], ["O", 0.2001, 0.5814, 0.5926], ["O", 0.5055, 0.2627, 0.7293], ["O", 0.2139, 0.6543, 0.7408], ["O", 0.2058, 0.5946, 0.8756], ["O", 0.4542, 0.049, 0.7632], ["O", 0.34, 0.357, 0.6698], ["Sm", 0.6017, 0.9188, 0.8927], ["Sm", 0.1317, 0.3176, 0.8332], ["O", 0.908, 0.2122, 0.5902], ["Ta", 0.9165, 0.9047, 0.9189], ["Ta", 0.5461, 0.0472, 0.6251], ["O", 0.1344, 0.5179, 0.6766], ["O", 0.9811, 0.4399, 0.735], ["O", 0.3705, 0.8184, 0.7703], ["O", 0.9138, 0.0613, 0.7391], ["Sm", 0.08, 0.2495, 0.5552], ["O", 0.1673, 0.4853, 0.8026], ["O", 0.4009, 0.0303, 0.6537], ["Sm", 0.8716, 0.3512, 0.7849], ["Ta", 0.357, 0.4144, 0.9205], ["Ta", 0.5566, 0.5972, 0.9207], ["O", 0.9037, 0.7842, 0.8061], ["Ta", 0.3245, 0.3029, 0.7327], ["O", 0.7474, 0.2966, 0.8943], ["Ta", 0.1017, 0.1106, 0.908], ["Ta", 0.1353, 0.5049, 0.743], ["O", 0.4027, 0.6864, 0.8596], ["O", 0.1767, 0.0524, 0.9531], ["O", 0.8862, 0.6629, 0.6911], ["O", 0.8046, 0.8594, 0.7181], ["O", 0.3856, 0.5734, 0.9401], ["O", 0.3003, 0.3736, 0.8673], ["Ta", 0.9067, 0.7348, 0.7509], ["Ta", 0.461, 0.7851, 0.8203], ["Sm", 0.2986, 0.5076, 0.5349], ["O", 0.0655, 0.8461, 0.5373], ["Ta", 0.9066, 0.8796, 0.5278], ["O", 0.5074, 0.642, 0.7845], ["O", 0.3422, 0.8484, 0.9669], ["O", 0.0198, 0.9923, 0.8827], ["O", 0.9405, 0.046, 0.5232], ["Sm", 0.9462, 0.4956, 0.6692], ["O", 0.9157, 0.6223, 0.8743], ["O", 0.7459, 0.6611, 0.7612], ["Sm", 0.691, 0.7084, 0.6851], ["Ta", 0.4265, 0.814, 0.5506], ["O", 0.494, 0.6961, 0.5835], ["O", 0.8804, 0.878, 0.9777], ["O", 0.003, 0.2181, 0.676], ["Ta", 0.2494, 0.4615, 0.6346], ["O", 0.613, 0.0046, 0.6784], ["O", 0.5743, 0.5373, 0.7033], ["O", 0.0398, 0.803, 0.9282], ["O", 0.8647, 0.0301, 0.6568], ["O", 0.4302, 0.9252, 0.8498], ["O", 0.1752, 0.1151, 0.5872], ["O", 0.6668, 0.6237, 0.5017], ["O", 0.6388, 0.0999, 0.8788], ["Sm", 0.2489, 0.7085, 0.9228], ["Sm", 0.2003, 0.9775, 0.5453], ["O", 0.6784, 0.142, 0.6102], ["O", 0.6746, 0.2093, 0.9735], ["O", 0.5612, 0.8385, 0.5178], ["O", 0.2852, 0.2408, 0.7867], ["O", 0.4954, 0.4753, 0.8821], ["Sm", 0.7724, 0.6957, 0.8417], ["O", 0.7755, 0.9308, 0.5573], ["O", 0.4586, 0.3054, 0.9402], ["O", 0.738, 0.4914, 0.818], ["Sm", 0.684, 0.7628, 0.5746], ["O", 0.011, 0.6209, 0.7666], ["O", 0.4634, 0.4284, 0.5152], ["O", 0.3406, 0.7015, 0.5191], ["O", 0.7326, 0.4198, 0.738], ["O", 0.5994, 0.1266, 0.5179], ["O", 0.1442, 0.1224, 0.4967], ["O", 0.0196, 0.2347, 0.7895], ["Sm", 0.293, 0.1815, 0.6353], ["O", 0.3646, 0.9463, 0.5149], ["O", 0.6945, 0.5844, 0.8931], ["O", 0.6102, 0.5435, 0.971], ["Sm", 0.9225, 0.8438, 0.6577], ["Ta", 0.6407, 0.5211, 0.7697], ["Sm", 0.2368, 0.7474, 0.6385], ["Sm", 0.0653, 0.6356, 0.836], ["O", 0.7221, 0.3167, 0.5369], ["O", 0.3328, 0.4675, 0.7483], ["O", 0.1496, 0.6434, 0.9757], ["O", 0.168, 0.34, 0.6108], ["O", 0.7931, 0.8504, 0.8891], ["O", 0.2406, 0.3983, 0.9586], ["O", 0.7514, 0.1891, 0.6956], ["O", 0.1651, 0.3434, 0.7308], ["Ta", 0.7295, 0.1499, 0.9228], ["Sm", 0.4407, 0.9317, 0.7094], ["O", 0.8694, 0.0707, 0.9301], ["O", 0.1604, 0.785, 0.8097], ["O", 0.8709, 0.8637, 0.4716], ["O", 0.8663, 0.7287, 0.5471], ["O", 0.5471, 0.7566, 0.9328], ["Ta", 0.5712, 0.1658, 0.773], ["Sm", 0.035, 0.6546, 0.5677], ["O", 0.6774, 0.0446, 0.7622], ["O", 0.6146, 0.8018, 0.8361], ["O", 0.0344, 0.2455, 0.9264], ["O", 0.8751, 0.4166, 0.9648], ["O", 0.2984, 0.8558, 0.5878], ["Sm", 0.4025, 0.6471, 0.7232], ["Sm", 0.644, 0.3444, 0.6834], ["Sm", 0.601, 0.3276, 0.8507], ["O", 0.5282, 0.4296, 0.7965], ["O", 0.7611, 0.8081, 0.6341], ["Sm", 0.7672, 0.1169, 0.5512], ["O", 0.2135, 0.3468, 0.5186], ["O", 0.4909, 0.191, 0.8234], ["O", 0.5383, 0.9188, 0.5922], ["O", 0.8166, 0.3619, 0.6494], ["Sm", 0.7749, 0.4475, 0.5869], ["O", 0.2661, 0.1692, 0.7047], ["Sm", 0.3601, 0.5158, 0.8238], ["Ta", 0.8705, 0.1948, 0.6487], ["Ta", 0.1875, 0.8313, 0.7551], ["O", 0.1985, 0.9917, 0.7665], ["Sm", 0.5113, 0.5489, 0.626], ["O", 0.0593, 0.7654, 0.6232], ["Sm", 0.088, 0.1498, 0.7369], ["O", 0.376, 0.4463, 0.5938], ["O", 0.9418, 0.3705, 0.5028], ["O", 0.9662, 0.4017, 0.844], ["Sm", 0.857, 0.4581, 0.8942], ["O", 0.3475, 0.5983, 0.6581], ["O", 0.0356, 0.8274, 0.7279], ["O", 0.664, 0.9985, 0.9498], ["O", 0.4538, 0.1741, 0.5995]]}, "structure_after_r2scan": {"lattice_angstrom": [[11.81, 0.0, 0.0], [0.0, 11.81, 0.0], [0.0, 0.0, 31.633]], "sites_fractional": [["In", 0.0043, 0.0377, 0.4576], ["In", 0.2403, 0.2431, 0.4635], ["In", 0.0134, 0.4816, 0.4628], ["In", 0.2115, 0.7237, 0.4664], ["In", 0.5079, 0.9888, 0.4796], ["In", 0.7781, 0.3117, 0.4719], ["In", 0.532, 0.5277, 0.468], ["In", 0.7346, 0.7289, 0.4582], ["P", 0.1315, 0.3685, 0.4129], ["P", 0.3881, 0.1241, 0.4257], ["P", 0.1244, 0.8812, 0.4217], ["P", 0.3716, 0.6235, 0.4224], ["P", 0.6317, 0.3857, 0.4202], ["P", 0.8564, 0.1468, 0.4208], ["P", 0.6152, 0.8759, 0.42], ["P", 0.8839, 0.6145, 0.4193], ["In", 0.9955, 0.2483, 0.3713], ["In", 0.2597, 0.0052, 0.3758], ["In", 0.0002, 0.7521, 0.3742], ["In", 0.256, 0.5028, 0.3718], ["In", 0.502, 0.2506, 0.3757], ["In", 0.7459, 0.9978, 0.375], ["In", 0.4941, 0.7491, 0.3738], ["In", 0.7542, 0.5021, 0.3714], ["P", 0.125, 0.125, 0.3267], ["P", 0.375, 0.375, 0.3267], ["P", 0.125, 0.625, 0.3267], ["P", 0.375, 0.875, 0.3267], ["P", 0.625, 0.125, 0.3267], ["P", 0.875, 0.375, 0.3267], ["P", 0.625, 0.625, 0.3267], ["P", 0.875, 0.875, 0.3267], ["In", 0.0, 0.0, 0.28], ["In", 0.25, 0.25, 0.28], ["In", 0.0, 0.5, 0.28], ["In", 0.25, 0.75, 0.28], ["In", 0.5, 0.0, 0.28], ["In", 0.75, 0.25, 0.28], ["In", 0.5, 0.5, 0.28], ["In", 0.75, 0.75, 0.28], ["P", 0.125, 0.375, 0.2333], ["P", 0.375, 0.125, 0.2333], ["P", 0.125, 0.875, 0.2333], ["P", 0.375, 0.625, 0.2333], ["P", 0.625, 0.375, 0.2333], ["P", 0.875, 0.125, 0.2333], ["P", 0.625, 0.875, 0.2333], ["P", 0.875, 0.625, 0.2333], ["In", 0.0, 0.25, 0.1867], ["In", 0.25, 0.0, 0.1867], ["In", 0.0, 0.75, 0.1867], ["In", 0.25, 0.5, 0.1867], ["In", 0.5, 0.25, 0.1867], ["In", 0.75, 0.0, 0.1867], ["In", 0.5, 0.75, 0.1867], ["In", 0.75, 0.5, 0.1867], ["P", 0.125, 0.125, 0.14], ["P", 0.375, 0.375, 0.14], ["P", 0.125, 0.625, 0.14], ["P", 0.375, 0.875, 0.14], ["P", 0.625, 0.125, 0.14], ["P", 0.875, 0.375, 0.14], ["P", 0.625, 0.625, 0.14], ["P", 0.875, 0.875, 0.14], ["In", 0.0021, 0.0012, 0.092], ["In", 0.2539, 0.2444, 0.091], ["In", 0.9984, 0.5013, 0.0946], ["In", 0.2512, 0.7486, 0.0939], ["In", 0.4982, 0.0037, 0.0911], ["In", 0.7574, 0.2396, 0.0944], ["In", 0.5016, 0.4994, 0.095], ["In", 0.7488, 0.7492, 0.0939], ["P", 0.1148, 0.3681, 0.0488], ["P", 0.3826, 0.1303, 0.037], ["P", 0.127, 0.8719, 0.0471], ["P", 0.3776, 0.6219, 0.0486], ["P", 0.6197, 0.3602, 0.0538], ["P", 0.8792, 0.1252, 0.042], ["P", 0.6125, 0.8609, 0.0463], ["P", 0.8808, 0.632, 0.047], ["In", 0.9819, 0.2783, 0.9949], ["In", 0.2639, 0.9767, 0.9995], ["In", 0.016, 0.7396, 0.9972], ["In", 0.2344, 0.5067, 0.0079], ["In", 0.5099, 0.2751, 0.9923], ["In", 0.7613, 0.9709, 0.0076], ["In", 0.4768, 0.7513, 0.9952], ["In", 0.7524, 0.4863, 0.0156], ["O", 0.2473, 0.8222, 0.7007], ["O", 0.1666, 0.1349, 0.8715], ["O", 0.6797, 0.2443, 0.7995], ["Sm", 0.3133, 0.061, 0.8226], ["Sm", 0.5175, 0.2777, 0.5534], ["O", 0.1183, 0.5904, 0.498], ["O", 0.9331, 0.5019, 0.5985], ["O", 0.6799, 0.5861, 0.6153], ["O", 0.4963, 0.7684, 0.6926], ["Ta", 0.7578, 0.015, 0.718], ["O", 0.5882, 0.37, 0.6121], ["O", 0.1886, 0.57, 0.5928], ["O", 0.485, 0.2432, 0.7332], ["O", 0.1933, 0.6421, 0.7444], ["O", 0.199, 0.5402, 0.892], ["O", 0.4424, 0.0348, 0.7726], ["O", 0.3202, 0.3408, 0.6703], ["Sm", 0.5855, 0.896, 0.8973], ["Sm", 0.1198, 0.3048, 0.8371], ["O", 0.8877, 0.2044, 0.5897], ["Ta", 0.913, 0.8813, 0.9184], ["Ta", 0.5287, 0.0315, 0.6248], ["O", 0.1212, 0.501, 0.6787], ["O", 0.9678, 0.419, 0.7367], ["O", 0.3505, 0.8084, 0.7723], ["O", 0.8942, 0.0468, 0.7411], ["Sm", 0.0602, 0.2451, 0.5518], ["O", 0.1555, 0.4751, 0.8038], ["O", 0.3804, 0.0084, 0.6505], ["Sm", 0.8532, 0.338, 0.7876], ["Ta", 0.3168, 0.4416, 0.9139], ["Ta", 0.5448, 0.553, 0.9324], ["O", 0.8807, 0.7396, 0.8117], ["Ta", 0.3082, 0.2849, 0.7326], ["O", 0.7571, 0.2697, 0.8891], ["Ta", 0.0612, 0.1008, 0.9131], ["Ta", 0.1193, 0.4882, 0.7436], ["O", 0.3429, 0.6814, 0.8537], ["O", 0.1431, 0.0506, 0.9582], ["O", 0.8735, 0.6543, 0.6928], ["O", 0.7852, 0.8477, 0.7208], ["O", 0.3742, 0.5855, 0.9454], ["O", 0.3019, 0.3481, 0.8666], ["Ta", 0.884, 0.7173, 0.7533], ["Ta", 0.435, 0.7718, 0.8223], ["Sm", 0.2911, 0.505, 0.5327], ["O", 0.0573, 0.8252, 0.5296], ["Ta", 0.9001, 0.867, 0.522], ["O", 0.4885, 0.6302, 0.7859], ["O", 0.3475, 0.8489, 0.9646], ["O", 0.0185, 0.9635, 0.8836], ["O", 0.9432, 0.0316, 0.5223], ["Sm", 0.9266, 0.4809, 0.6703], ["O", 0.896, 0.6024, 0.8865], ["O", 0.7235, 0.6477, 0.7579], ["Sm", 0.672, 0.7037, 0.6837], ["Ta", 0.4146, 0.8106, 0.5478], ["O", 0.473, 0.6819, 0.5788], ["O", 0.888, 0.8695, 0.9786], ["O", 0.9924, 0.1997, 0.6749], ["Ta", 0.2326, 0.4489, 0.634], ["O", 0.5934, 0.9984, 0.6792], ["O", 0.5542, 0.5279, 0.7041], ["O", 0.0348, 0.7762, 0.9275], ["O", 0.846, 0.0183, 0.6575], ["O", 0.4107, 0.907, 0.8556], ["O", 0.1523, 0.1041, 0.5845], ["O", 0.6575, 0.6164, 0.4995], ["O", 0.6372, 0.0732, 0.878], ["Sm", 0.2384, 0.7174, 0.9218], ["Sm", 0.1819, 0.9711, 0.5389], ["O", 0.661, 0.1271, 0.6099], ["O", 0.6488, 0.2044, 0.9627], ["O", 0.5487, 0.8302, 0.5146], ["O", 0.2694, 0.2279, 0.788], ["O", 0.4631, 0.4952, 0.8781], ["Sm", 0.7434, 0.6601, 0.8514], ["O", 0.7703, 0.9143, 0.5528], ["O", 0.4802, 0.3821, 0.9412], ["O", 0.7147, 0.4824, 0.8166], ["Sm", 0.6741, 0.7469, 0.5697], ["O", 0.9916, 0.6018, 0.7658], ["O", 0.4579, 0.4272, 0.5128], ["O", 0.3201, 0.7035, 0.5173], ["O", 0.7167, 0.4083, 0.7358], ["O", 0.5809, 0.1133, 0.5157], ["O", 0.1327, 0.1235, 0.4917], ["O", 0.0006, 0.216, 0.7952], ["Sm", 0.2708, 0.1666, 0.6344], ["O", 0.3547, 0.9394, 0.5101], ["O", 0.677, 0.5106, 0.9018], ["O", 0.6067, 0.5529, 0.9866], ["Sm", 0.9159, 0.8353, 0.6594], ["Ta", 0.6217, 0.511, 0.7653], ["Sm", 0.2314, 0.745, 0.6356], ["Sm", 0.0352, 0.6096, 0.839], ["O", 0.7072, 0.301, 0.5321], ["O", 0.312, 0.4523, 0.7452], ["O", 0.1529, 0.6392, 0.9787], ["O", 0.1465, 0.3317, 0.6101], ["O", 0.7836, 0.8306, 0.8915], ["O", 0.253, 0.3774, 0.9617], ["O", 0.7414, 0.1763, 0.6966], ["O", 0.1485, 0.3238, 0.7328], ["Ta", 0.7268, 0.1304, 0.9199], ["Sm", 0.4138, 0.933, 0.713], ["O", 0.8827, 0.0603, 0.9278], ["O", 0.1384, 0.7659, 0.814], ["O", 0.8627, 0.864, 0.4657], ["O", 0.8543, 0.7139, 0.5375], ["O", 0.5515, 0.7191, 0.9327], ["Ta", 0.5528, 0.1587, 0.7802], ["Sm", 0.0228, 0.6401, 0.5644], ["O", 0.66, 0.0389, 0.7639], ["O", 0.5889, 0.7761, 0.8412], ["O", 0.0106, 0.2529, 0.9281], ["O", 0.8685, 0.4034, 0.9775], ["O", 0.2894, 0.8591, 0.5843], ["Sm", 0.3803, 0.6414, 0.7229], ["Sm", 0.6218, 0.3208, 0.6822], ["Sm", 0.5927, 0.3444, 0.8557], ["O", 0.5139, 0.4137, 0.7927], ["O", 0.7549, 0.7977, 0.6316], ["Sm", 0.7522, 0.1025, 0.5491], ["O", 0.2061, 0.3404, 0.5167], ["O", 0.4764, 0.1874, 0.8309], ["O", 0.5278, 0.9047, 0.5904], ["O", 0.7995, 0.3441, 0.6495], ["Sm", 0.7647, 0.4268, 0.5839], ["O", 0.2582, 0.1461, 0.7065], ["Sm", 0.3504, 0.4995, 0.8173], ["Ta", 0.8576, 0.1804, 0.6488], ["Ta", 0.1656, 0.815, 0.7596], ["O", 0.1829, 0.9752, 0.7707], ["Sm", 0.4965, 0.5358, 0.6244], ["O", 0.0503, 0.7608, 0.6193], ["Sm", 0.0717, 0.1317, 0.7404], ["O", 0.3587, 0.4251, 0.5933], ["O", 0.9269, 0.3685, 0.5019], ["O", 0.9606, 0.4113, 0.8435], ["Sm", 0.8662, 0.4242, 0.9059], ["O", 0.3296, 0.5837, 0.6572], ["O", 0.0126, 0.8168, 0.7348], ["O", 0.6792, 0.984, 0.951], ["O", 0.4386, 0.1592, 0.6004]]}, "definitions": "The barrier for holes is the channel's valence edge less the insulator's, and that for electrons is the insulator's conduction edge less the channel's. By our own rule, the glass's valence edge passes over one filled level for every 20 anions, which in oxides usually puts it 0.2 to 0.7 eV under the highest, and with nitrogen can put it further. Its conduction edge passes over up to as many empty levels that are spread over fewer than ten atoms.", "run_times": ["r²SCAN and HSE06 on the channel's crystal in our DFT code (8 atoms): 28 s on 16 vCPUs (AMD EPYC).", "melt, quench and vibrations of the glass with PET-MAD, 6 runs (93 atoms): 1,386 to 1,501 s each on 4 vCPUs (AMD EPYC).", "r²SCAN relaxation of the glass in our DFT code, 6 runs (93 atoms): 155 to 933 s each on 16 vCPUs (AMD EPYC, Intel Xeon).", "levels of the glass in our DFT code, once with HSE06 and twice with dielectric-dependent PBE0, 6 runs (93 atoms): 198 to 243 s each on 16 vCPUs (AMD EPYC).", "melt and quench of the insulator on the channel with PET-MAD, 10 runs (233 atoms): 555 to 1,414 s each on 16 vCPUs (AMD EPYC, Intel Xeon).", "r²SCAN relaxation of the stack in our DFT code, 10 runs (233 atoms): 257 to 367 s each on 16 vCPUs (AMD EPYC)."]}